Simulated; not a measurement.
{"formula": "Mg3HfPt2", "space_group": "Pmc2_1", "property": "plasma frequency and Fermi velocity", "method": {"name": "r²SCAN", "program": "The DFT code and BoltzTraP2 26.3.1", "known_error": "In our tests on 28 metals, its plasma frequencies missed the measured ones by 13% in the median and were mostly too high, most of all in the magnets Fe and FeSn, at 1.7 and 2.6 times the measured."}, "notes": ["BoltzTraP2 interpolated the bands from 400 irreducible k-points. The sums over the Fermi surface are at 300 K, without spin–orbit coupling. The plasma frequency is Drude's, unscreened. All electrons are taken to have one mean free path λ, which isn't calculated. Correlations that make electrons heavier are left out."], "structure": {"cell": {"a": 4.195, "b": 8.179, "c": 6.452}, "sites": [["Mg", "2a", 0, 0.0832, 0], ["Mg", "2a", 0, 0.2943, 0.4024], ["Mg", "2b", 0.5, 0.1866, 0.6864], ["Hf", "2b", 0.5, 0.4218, 0.0755], ["Pt", "2a", 0, 0.3966, 0.796], ["Pt", "2b", 0.5, 0.1329, 0.2735]], "relaxed_in": "r²SCAN", "starting_structure": "a calculated one from the Alexandria database"}, "values": {"plasma_frequency_eV": 3.85, "rms_fermi_velocity_1e5_m_per_s": 4.69, "resistivity_times_mean_free_path_1e-16_ohm_m2": 16.7, "lowest_plasma_frequency_eV": 2.82, "highest_plasma_frequency_eV": 4.8, "resistivity_times_mean_free_path_along_best_axis_1e-16_ohm_m2": 11.1, "resistivity_times_mean_free_path_along_worst_axis_1e-16_ohm_m2": 30.7}, "ground_state": {"method": "r²SCAN", "program": "dft", "energy_above_hull_meV_per_atom": 47, "magnetic_order": "none"}, "notes_on_the_results": {"notes": ["The plasma frequency is 4.80 eV along a, 3.66 along c and 2.82 along b, with a root mean square of 3.85. On their own k-mesh, these sums have 0.48 states per eV and atom at the Fermi level.", "The resistivity times λ is 11.1 × 10⁻¹⁶ Ω m² along a, 17.5 along c and 30.7 along b, with a harmonic mean of 16.7."]}, "run_times": {"this_property": ["r²SCAN single point with band energies, 5 runs (12 atoms, 200 k-points): from 12 s (bands at 69 k-points) to 82 s (bands at 320 k-points) on 16 vCPUs, summing to 3.1 min.", "BoltzTraP2, band interpolation and Boltzmann transport, 3 runs (12 atoms, 7 bands): from 4 s (69 irreducible k-points) to 6 s (400 irreducible k-points) on 4 vCPUs (AMD EPYC), summing to 14 s.", "Together these used 51 vCPU-minutes."]}}